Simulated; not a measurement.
{"film": "amorphous In–Ga–Zn oxide (In:Ga:Zn = 1:4:1)", "defect": "an oxygen vacancy", "method": "Plane-wave PAW DFT in VASP 6.6.1, with the potentials In_d, Ga_d_GW, Zn, O and H, at 450 eV, in a periodic amorphous cell of about 72 metal atoms, made self-consistent at the one k-point (¼, ¼, ¼). Each run begins with a rough one in PBEsol, which in a charged cell gives a BRMIX warning, as it starts from neutral atoms. Every run is a single point at a structure that r²SCAN relaxed in our DFT code, in a cell that a learned potential had quenched. A defect's structure is a minimum from a search about one site. It needn't be the lowest there, nor its charge the stable one. The cell has one defect for about 100 O, and a uniform background cancels any charge. Its O are matched to the perfect film's by the least movement, which also names any vacant site, and a distance from the defect is from the nearest of that site and its H. r²SCAN and LAK are meta-GGAs, and HSE06 is a screened hybrid. A quadrupole coupling, as NMR sees it, is C_Q = eQV_zz/h, where V_zz is the largest principal value in size of the electric field gradient at the nucleus, with the atoms at rest and no spin. η is that tensor's asymmetry, from 0 to 1, and near 1 the sign of C_Q means little. Q is 2.85783 for ²H, −25.58 for ¹⁷O, 772 for ¹¹⁵In, 107 for ⁷¹Ga and 122 for ⁶⁷Zn, in mb (Pyykkö, Mol. Phys. 116, 1328, 2018), the last good to 8%. The cores are frozen, so their polarisation is left out. The atoms described are any H, any hydroxyl's O, the nearest metal to any H on metal and, where electrons are trapped, the nearby metal or pair of metals whose spheres gain most s electrons in r²SCAN. Beside an H, those must also match the metals that hold the electrons in our DFT code. If that leaves no O or no metal, the most changed one is added, which is that within 4 Å whose 1s level the defect moves most, up or down. In, Ga and Zn count as bonded to O within 2.65, 2.35 and 2.5 Å, and to H within 2.45, 2.2 and 2.25, and H to O within 1.3.", "film's_making": "The film is modelled by 8 cubic, periodic and stoichiometric cells of 174 atoms, with no surface and no hydrogen of their own. A learned potential cooled each from a melt, at 10 K/ps from 1,900 to 700 K, at no pressure. r²SCAN relaxed the cells to zero pressure, though a cube keeps a shear stress of about 1 GPa, and aged them: it put a vacancy (neutral, and +2) or a proton at each O, or a hydride beside each metal atom, relaxed, undid that and relaxed again, and kept any form that was over 0.04 eV lower with no O–O or metal–metal bond. A wider search can still find lower ones. A sputtered or ALD film isn't made so, and its structure may differ.", "known_errors": "Against PySCF's r²SCAN with all electrons in 11 small molecules, the gradients at In, Ga and Zn were on average 10 to 12% too small with the usual potentials, and 2 to 4% with semicore ones, which free the next s and p shells. With either they were about 4% too small at O, and 3% too large at H. In four cells of amorphous InGaZnO₄, semicore potentials raised In's by 10%, Ga's by 9% and Zn's by 4%. No value here is corrected for that. In five defects' cells with the usual potentials, a cutoff of 600 eV or four k-points moved an element's in r²SCAN by under 1% on average. No larger cell was tried, and no second code has repeated a film.", "lab_check": "Against seven measured couplings of Zn, Ga and O in crystalline oxides and hydroxides, r²SCAN's median miss was 20%, which misses our bar of 15%, LAK's 20% and HSE06's 18%. r²SCAN's were 20 to 26% too small at three Ga, 43% at the one Zn, and up to 17% too large at three O. With semicore potentials, which we tried afterwards, its median miss was 18%. We found none at In or H, or in a film.", "series": "Quadrupole couplings: oxygen vacancies in amorphous In–Ga–Zn oxide (In:Ga:Zn = 1:4:1)", "cell": {"name": "cell 5, site 85", "atoms_with_no_defect": "In12 Ga48 Zn12 O102", "side_Å": 12.86, "film's_density_g/cm³": 5.53}, "charge": "+2", "metals_about_the_vacant_site_in_the_perfect_film": "InGa2", "atoms_within_4_Å_of_the_defect_or_described_below,_by_their_numbers_in_this_cell,_xyz_in_Å": "the vacant site: 0.00 0.00 0.00; O 113: 1.05 2.29 0.05; Ga 16: -0.38 2.21 1.23; In 2: -2.05 -1.59 0.06; O 148: -2.22 -0.01 -1.55; O 133: -0.19 1.04 2.59; Ga 18: 2.64 -0.92 -0.34; O 156: -2.21 -0.38 1.71; O 99: 1.66 -2.34 0.31; Ga 34: 1.77 1.79 -1.65; O 93: -2.06 2.26 0.42; O 78: 2.76 -0.11 1.49; Ga 39: -2.28 1.85 -1.34; O 88: -0.86 -3.01 1.01; Ga 25: 1.55 0.43 2.89; O 118: 0.57 -1.34 3.00; Ga 45: 0.73 -2.74 1.86; O 117: 1.19 0.89 -3.09; Ga 49: -1.16 -0.62 3.17; O 83: 2.17 -1.68 -2.09; O 82: 3.21 0.81 -0.98; O 87: -1.16 2.57 -2.59; Zn 64: -3.30 1.15 1.72; In 4: 0.90 -1.13 -3.71", "nuclei": [{"nucleus": "¹⁷O of atom 113", "is": "the most changed O within 4 Å", "neighbours_(and_how_many_O_each_metal_has)": "Ga at 1.86 Å (4 O), Ga at 1.90 Å (4 O), Ga at 2.03 Å (5 O)", "from_the_defect_Å": 2.52, "in_the_perfect_film": "Ga at 1.83 Å (5 O), Ga at 1.85 Å (5 O), In at 2.35 Å (7 O)", "moved_from_there_Å": 0.48, "in_the_perfect_film_in_r²SCAN": {"C_Q_MHz": -4.48, "η": 0.92}, "C_Q_MHz": {"r²SCAN": 5.53, "LAK": 5.27, "HSE06": 5.65}, "η": {"r²SCAN": 0.49, "LAK": 0.45, "HSE06": 0.52}}, {"nucleus": "⁷¹Ga of atom 16", "is": "the most changed metal within 4 Å", "neighbours": "O at 1.80, 1.86, 1.86 and 1.87 Å; nearest metal Ga at 3.11 Å", "from_the_defect_Å": 2.56, "in_the_perfect_film": "O at 1.83, 1.85, 1.91, 2.10 and 2.18 Å; nearest metal Ga at 3.00 Å", "moved_from_there_Å": 0.47, "in_the_perfect_film_in_r²SCAN": {"C_Q_MHz": 20.0, "η": 0.67}, "C_Q_MHz": {"r²SCAN": -12.2, "LAK": -12.2, "HSE06": -12.7}, "η": {"r²SCAN": 0.28, "LAK": 0.27, "HSE06": 0.28}}], "other_atoms_within_4_Å": {"columns": "the atom (and its neighbours), its distance from the defect in Å, C_Q in MHz in the perfect film in r²SCAN, the same here in r²SCAN, LAK and HSE06, and η here in r²SCAN", "rows": ["In 2 (5 O, was 6 O) 2.60 162 250 247 267 0.99", "O 148 (InGa2) 2.71 5.43 5.91 5.40 6.19 0.16", "O 133 (Ga3) 2.79 4.79 5.08 4.74 5.27 0.66", "Ga 18 (5 O) 2.81 -5.2 -16.7 -16.8 -17.4 0.70", "O 156 (InGaZn) 2.82 5.32 6.32 5.98 6.44 0.57", "O 99 (Ga3) 2.88 4.06 4.94 4.52 5.19 0.13", "Ga 34 (4 O) 3.01 19.0 25.2 25.1 26.2 0.57", "O 93 (Ga2Zn) 3.08 4.43 4.61 4.40 4.74 0.41", "O 78 (InGa3) 3.14 3.47 -2.87 2.71 -2.97 0.93", "Ga 39 (4 O) 3.23 11.3 -11.0 -11.1 -11.6 0.47", "O 88 (InGaZn) 3.28 5.32 5.73 5.38 5.91 0.46", "Ga 25 (5 O) 3.30 4.6 3.5 3.5 3.8 0.40", "O 118 (Ga3) 3.33 4.25 4.25 3.95 4.40 0.74", "Ga 45 (4 O) 3.39 13.1 15.8 15.8 16.4 0.32", "O 117 (InGaZn) 3.43 -3.72 5.23 4.91 5.38 0.68", "Ga 49 (5 O) 3.44 16.5 -15.3 -15.4 -16.0 0.98", "O 83 (In2Ga2, was InGa2) 3.45 3.23 -2.43 -2.25 -2.54 0.57", "O 82 (InGa3) 3.46 2.86 -3.40 -3.29 3.49 0.99", "O 87 (InGa2) 3.83 5.72 5.90 5.53 6.12 0.23", "Zn 64 (4 O) 3.89 25.9 29.3 29.9 29.9 0.42", "In 4 (5 O) 3.98 -201 66 66 71 1.00"]}, "run_times": ["r²SCAN ground state, with core levels and field gradients, in VASP, 2 runs (173 to 174 atoms): 490 to 821 s each on 16 vCPUs (AMD EPYC, Intel Xeon).", "LAK ground state, with core levels and field gradients, in VASP (173 atoms): 849 s on 16 vCPUs (AMD EPYC).", "HSE06 ground state, with core levels and field gradients, in VASP (173 atoms): 4,535 s on 16 vCPUs (AMD EPYC)."]}